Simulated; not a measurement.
{"formula": "C12H8N4S4Zn", "space_group": "C2/c", "property": "relaxed structure and formation energy", "method": {"name": "r²SCAN+rVV10", "program": "dft", "known_error": "On molecular and organic crystals with hydrogen in our tests, none with a Hubbard U, it put 14 formation energies 0.1 eV per atom below their measured enthalpies, and made volumes 5% too small, on average. Its competing phases and elements may have used one too. Put on one zero, their energies agreed within 0.13 meV per atom in nine of ten, but about one magnetic run in fifty ended in another state."}, "notes": ["The hull is built from a list of measured and predicted phases of these elements, in the same method. Most of those were relaxed by a learned potential and then loosely by DFT, which in a few left the potential's cell as it was.", "The formation energy leaves out zero-point energy, which matters with so much hydrogen.", "An organic compound can lie far above the hull and still keep, since its bonds change only over high barriers.", "The groups are judged by their atoms' distances, and leave out bonds to metals.", "A label such as C1 counts that element's sites, in the structure's order.", "The formation energy is relative to hcp Zn, graphite, N₂ molecules, H₂ molecules and orthorhombic S₈.", "Our list of phases has no other structure of this formula, so none was compared.", "The gap in r²SCAN+rVV10 is typically 20 to 30% too narrow, by our tests."], "structure": {"cell": {"a": 15.561, "b": 9.436, "c": 10.971, "beta": 101.77}, "sites": [["Zn", "4e", 0, 0.049, 0.25], ["C", "8f", 0.0349, 0.2836, 0.9348], ["C", "8f", 0.0406, 0.3653, 0.5984], ["C", "8f", 0.0404, 0.1886, 0.0316], ["C", "8f", 0.0969, 0.2504, 0.4371], ["C", "8f", 0.1082, 0.3479, 0.5329], ["C", "8f", 0.1716, 0.1146, 0.7711], ["N", "8f", 0.0236, 0.172, 0.4042], ["N", "8f", 0.1077, 0.0447, 0.7426], ["H", "8f", 0.0895, 0.2942, 0.8882], ["H", "8f", 0.0981, 0.1226, 0.0603], ["H", "8f", 0.1473, 0.2348, 0.3829], ["H", "8f", 0.1681, 0.4096, 0.5558], ["S", "8f", 0.0572, 0.4925, 0.7186], ["S", "8f", 0.2431, 0.2873, 0.1901]], "relaxed_in": "r²SCAN+rVV10", "before_relaxation": {"source": "a measured one from the Crystallography Open Database", "space_group": "C2/c", "cell": {"a": 15.717, "b": 9.922, "c": 11.047, "beta": 101.35}, "sites": [["Zn", "4e", 0, 0.06, 0.25], ["C", "8f", 0.0374, 0.2858, 0.9371], ["C", "8f", 0.0375, 0.3609, 0.5965], ["C", "8f", 0.0432, 0.1976, 0.0346], ["C", "8f", 0.0924, 0.2525, 0.4363], ["C", "8f", 0.104, 0.3436, 0.5314], ["C", "8f", 0.1685, 0.0978, 0.7722], ["N", "8f", 0.0196, 0.1798, 0.4019], ["N", "8f", 0.1066, 0.0357, 0.7491], ["H", "8f", 0.0827, 0.2946, 0.8949], ["H", "8f", 0.0938, 0.1474, 0.0574], ["H", "8f", 0.1372, 0.2406, 0.3934], ["H", "8f", 0.1552, 0.3926, 0.5522], ["S", "8f", 0.0559, 0.482, 0.7171], ["S", "8f", 0.2463, 0.3109, 0.1952]]}}, "values": {"formation_energy_eV_per_atom": 0.017, "energy_above_hull_meV_per_atom": 239, "cohesive_energy_eV_per_atom": 4.96, "band_gap_eV": 2.96, "gap_is_direct": false, "least_direct_gap_eV": 2.98, "density_g_per_cm3": 1.69, "volume_Å3_per_atom": 13.6, "magnetic_order": "none", "covalent_groups_of_non_metals_per_formula_unit": {"C10H8N2S2": 1, "CNS": 2}, "dimensions_of_bonding": 1, "is_polar": false, "nearest_neighbours_Å": {"C–H": 1.08, "C–N": 1.18, "C–C": 1.38, "C–S": 1.6, "Zn–N": 1.91}, "neighbours": {"Zn": "4 N (2 at 1.91 and 2 at 2.02 Å) [ZnN₄ tetrahedron, angles 104 to 125°]", "C1 and C5": "1 H at 1.08 Å and 2 C at 1.38 to 1.40 Å (C–C–C 118 to 119°)", "C2": "2 C at 1.39 and 1.40 Å (119° apart) and 1 S at 1.76 Å", "C3 and C4": "1 H at 1.08 to 1.09 Å, 1 N at 1.34 to 1.35 Å and 1 C at 1.38 Å (N–C–C 123°)", "C6": "1 N at 1.18 Å and 1 S at 1.60 Å (N–C–S 179°)", "N1": "2 C at 1.34 and 1.35 Å (118° apart) and 1 Zn at 2.02 Å", "N2": "1 C at 1.18 Å and 1 Zn at 1.91 Å (C–N–Zn 161°)", "H1, H2, H3 and H4": "1 C at 1.08 to 1.09 Å", "S1": "1 C at 1.76 Å and 1 S at 2.04 Å (C–S–S 104°)", "S2": "1 C at 1.60 Å"}, "lowest_mixture_of_other_formulas": [{"formula": "C", "share_of_atoms": 0.368}, {"formula": "(NH4)2S5", "space_group": "P2_1/c", "share_of_atoms": 0.302, "formation_energy_eV_per_atom": -0.3, "structure_is_from": "the Materials Project"}, {"formula": "C3H6N6", "space_group": "P2_1/c", "share_of_atoms": 0.23, "formation_energy_eV_per_atom": -0.23}, {"formula": "ZnS", "space_group": "F-43m", "share_of_atoms": 0.069, "formation_energy_eV_per_atom": -0.973, "structure_is_from": "the Materials Project"}, {"formula": "(NH4)2S", "space_group": "Fm-3m", "share_of_atoms": 0.032, "formation_energy_eV_per_atom": -0.377, "structure_is_from": "OQMD"}], "energy_above_that_mixture_meV_per_atom": 239}, "measured": ["Measured at 298 K: a = 15.717 Å, b = 9.922 Å, c = 11.047 Å and β = 101.35° (Marsh, Acta Crystallographica B, 2009; COD 2104498). The relaxed volume is 6.6% smaller. In the measured cell, the relaxed fractional coordinates put every atom within 0.27 Å of its measured place. One C atom's nearest N in the measured crystal lies at 1.14 Å, and in the relaxed one those two lie 1.18 Å apart. Either the calculation or the measurement may be at fault, since published coordinates are often much less sure than the cell."], "notes_on_the_results": {"notes": ["DFT reaches this structure both by itself and after a learned potential has taken the relaxation's first steps. No distortion of lower symmetry was looked for, except any that an order of spins or orbitals brings, so the crystal may be unstable against one.", "Its volume ends 7% smaller than in the measured structure from which it began. The calculation leaves out thermal and zero-point expansion.", "The strongest bonds, judged by their lengths, form chains, and the shortest contact between those is C–H at 2.61 Å. Between atoms other than H it is C–S at 3.38 Å.", "No moments survive from a start with parallel spins.", "The band gap is indirect, from the zone-boundary point k = (0.5, 0.5, −0.5) to the zone-boundary point k = (0.5, 0.5, 0). At their nearest, the two edges' k-points lie 0.29 Å⁻¹ apart. The least direct gap lies at the zone-boundary point k = (0.5, 0.5, 0). Here k is in the reciprocal axes of the conventional cell."]}, "run_times": {"relaxation_and_ground_state": ["The learned potential PET-MAD, first guess at the structure, which DFT may not use (58 atoms): 19 s on 4 vCPUs (Intel Xeon).", "r²SCAN+rVV10 single point, 2 runs (58 atoms, 16 k-points, spin-polarised): 21 to 29 s each on 16 vCPUs (AMD EPYC).", "r²SCAN+rVV10 relaxation, 5 runs (58 atoms): from 15 s (18 k-points, 2 steps) to 45 s (16 k-points, 13 steps) on 16 vCPUs (AMD EPYC), summing to 2.2 min.", "r²SCAN+rVV10 single point with band energies, 3 runs (58 atoms, 18 k-points): from 21 s (bands at 25 k-points) to 29 s (bands at 51 k-points) on 16 vCPUs (AMD EPYC), summing to 77 s.", "Together these used 70 vCPU-minutes."]}}